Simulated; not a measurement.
{"formula": "Ta2Ga3Al3", "space_group": "P-4m2", "property": "orbital make-up of the electronic states", "method": {"name": "r²SCAN, with Löwdin's projections of the states", "program": "our DFT code", "known_error": "In our tests on 61 crystals, our DFT code and VASP agreed within 0.05 eV on a centre and 1 point on a share nine times in ten, but another choice of orbitals often changes a share by 10 to 60% of itself, and typically moves a centre by 0.1 eV, or by 0.3 for an early metal's d and 0.7 for a metal's p."}, "notes": ["Our DFT code projects the states on free atoms' orbitals, made orthogonal by Löwdin's method, and our own script averages over energy, so counts and shares are approximate.", "A shell's centre is the mean energy of the middle 80% of its filled states, over all its element's atoms, and its marks are the means around their 10% and 90% points. Its count includes its share of the bonds, so a formally empty shell has one too.", "Energies are from the Fermi level, and states are counted down to −17 eV. A shell may have gaps between its marks, so its centre is a mean and needn't be a level. Weight in a distant band can pull a mark far out, and the centre too.", "Densities of states are of both spins, and are converged to about 5%, except beside narrow peaks and in dips. Those at the Fermi level are averaged over about 0.1 eV, so beside a steep edge they take in its tail.", "The rest of the states lies in shells that aren't named, such as most elements' outer s, or in no orbital, as between the atoms. Most metals' empty p shells aren't projected on, so their neighbours' counts and shares take in part of that weight.", "These states are calculated without spin–orbit coupling, which would split Ta 5d."], "values": {"filled_shells": {"Ta 5d": {"electrons_per_atom": 4.4, "centre_eV": -2.68, "lower_mark_eV": -6.4, "upper_mark_eV": -0.8}, "Ga 4s": {"electrons_per_atom": 1.0, "centre_eV": -7.18, "lower_mark_eV": -10.7, "upper_mark_eV": -2.9}, "Ga 4p": {"electrons_per_atom": 2.1, "centre_eV": -4.52, "lower_mark_eV": -9.0, "upper_mark_eV": -1.7}, "Al 3p": {"electrons_per_atom": 2.1, "centre_eV": -4.48, "lower_mark_eV": -9.4, "upper_mark_eV": -1.6}}, "states_at_the_fermi_level_per_eV_per_atom": 0.13, "mean_states_per_eV_per_atom_in_ranges_from_the_fermi_level": {"−1.5 to 0 eV": 0.26, "−0.3 to 0 eV": 0.16, "0 to 0.3 eV": 0.11, "0 to 1.5 eV": 0.37}, "shares_at_the_fermi_level_percent": {"Ta 5d": 75, "Ga 4p": 14, "Al 3p": 6, "Ga 4s": 1, "the rest": 5}, "states_at_the_fermi_level_per_eV_per_atom_of_its_element": {"Ta 5d": 0.4, "Ga 4s": 0.002, "Ga 4p": 0.048, "Al 3p": 0.023}}, "structure": {"cell": {"a": 3.804, "c": 8.614}, "sites": [["Ta", "2g", 0, 0.5, 0.2497], ["Ga", "1a", 0, 0, 0], ["Ga", "2g", 0, 0.5, 0.7428], ["Al", "1b", 0.5, 0.5, 0], ["Al", "1c", 0.5, 0.5, 0.5], ["Al", "1d", 0, 0, 0.5]], "relaxed_in": "r²SCAN", "starting_structure": "a calculated one, made by putting other elements into a structure from the Materials Project or the Crystallography Open Database and relaxing it with the learned potential PET-OMat"}, "ground_state": {"method": "r²SCAN", "program": "our DFT code", "energy_above_hull_meV_per_atom": 0, "magnetic_order": "none"}, "notes_on_the_results": {"notes": ["Within 1.5 eV of the Fermi level the density of states, per eV and atom and averaged over about 0.1 eV, is highest (0.75) at the upper end of that range. Within 1.5 eV of the Fermi level it is lowest (0.10) at +0.10 eV."]}, "run_times": {"this_property": ["Our DFT code, r²SCAN single point with density of states (8 atoms, 324 k-points, 2,312-point k-mesh for the density of states): 59 s on 4 vCPUs (AMD EPYC)."]}}